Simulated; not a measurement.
{"formula": "Ca2Ti3O8", "space_group": "C2/m", "property": "point defect", "of": {"defect": "O vacancy", "site": ["O", "4i", 0.3965, 0, 0.548]}, "method": {"name": "HSE06 supercell at one k-point, with the atoms held where r²SCAN left them after a search in PBEsol, and corrected for its size", "program": "VASP 6.6.1, with our DFT code for the band gap and the permittivities, and pydefect 0.10.1 for the correction", "known_error": "Seven anion vacancies' levels were 0.5 eV from measured ones on average."}, "notes": ["In such a compound of Ti, HSE06's gap may be too wide as well as too narrow, and the levels' depths err with it.", "The remaining notes are on the crystal's structure and ground state.", "In a wide-gap oxide of Ti, V, Nb, Ta, Mo or W, the gap in r²SCAN is typically 0 to 15% below the measured edge of absorption, by our tests."], "caution": "Some of these results are doubtful; see the notes after them.", "values": {"host_band_gap_eV": 4.42, "stable_charges": null, "transition_levels": [{"charges": "+2/+1", "above_valence_band_eV": null, "below_conduction_band_eV": null}, {"charges": "+1/0", "above_valence_band_eV": null, "below_conduction_band_eV": null}]}, "structure": {"cell": {"a": 11.134, "b": 6.07, "c": 5.05, "beta": 110.51}, "sites": [["Ca", "4i", 0.2747, 0, 0.8382], ["Ti", "2a", 0, 0, 0], ["Ti", "4h", 0, 0.2662, 0.5], ["O", "4i", 0.0994, 0, 0.4054], ["O", "4i", 0.3965, 0, 0.548], ["O", "8j", 0.1037, 0.2201, 0.8933]], "relaxed_in": "r²SCAN", "starting_structure": "a calculated one from the Materials Project"}, "ground_state": {"method": "r²SCAN", "program": "our DFT code", "energy_above_hull_meV_per_atom": 9, "magnetic_order": "none"}, "notes_on_the_results": {"notes": ["Charges from +2 to 0 were calculated, in a supercell of 78 atoms whose images lie 10.1 Å apart. There, at one mean-value k-point, away from Γ, VASP relaxed seven defect structures with PBEsol, and then, with r²SCAN, the best at each charge that the defect held. A relaxation stops, often at its first step in the second functional, once it is predicted to gain under 4 meV more in the first or 8 meV in the second, and that gain is counted. One that runs out of steps may have up to 50 meV left. The size correction (after Kumagai and Oba) uses a static permittivity of 11 to 65 by axis. Of three sites it is on the one that is lowest at a charge of +2, by 0.14 and 0.20 eV in PBEsol. Its other charges were started only there, and on another site its levels may differ.", "VASP then ran HSE06 on two of the defect's structures and on the perfect cell, with the atoms held. Those are the states that were stable in r²SCAN or might become so, and the hybrid hasn't tested any other charge. The valence-band top is the perfect cell's highest level, moved by r²SCAN's step from its k-point to the true top, and the gap of 4.4 eV is HSE06's by our DFT code.", "The study in r²SCAN has these doubts. A separate search, for the crystal's doping limits, found this defect lower, with a formation energy at the valence-band top of −6.41 eV at a charge of +3, though perhaps on another site. So a stable charge or a level may be missing or wrong here. An electron traps itself beside it by 0.65 eV, and in the perfect crystal by 0.53 eV, so the defect hardly binds it, and the energy and levels at a charge of +1 aren't counted. The hybrid ran only on its structures, so a level beside a charge of +1 isn't settled here either.", "As the Fermi level rises through the gap, the defect's charge seems to go from +2 to +1, then 0. (+2/+1) isn't settled, and came out 3.99 eV above the valence-band top and 0.42 eV below the conduction-band bottom. (+1/0) isn't settled: at a charge of 0, a further electron may well be held like the one before it, but this method can't show by how much. It isn't known whether the defect can turn negative.", "Counting from the valence-band top, the study from r²SCAN's energies, in the same gap, has (+2/+1) at 3.77 eV; (+1/0) not settled. That study's energy at a charge of +1 isn't plain r²SCAN's, whose self-interaction tends to spread a carrier. The trapped electron's energy is taken from its orbital, as calculated in the same structure without that carrier. Not all of that study's levels are settled.", "At a charge of +2, its 2 nearest Ti (at first 1.90 Å away) move about 0.35 Å outwards. At a charge of +1, with one unpaired electron and 64% of the atoms' spin on one Ti, its 2 nearest Ti (at first 1.90 Å away) move about 0.35 Å outwards.", "With self-interaction taken out, the study in r²SCAN traps an electron 0.65 eV from the conduction-band bottom, at a charge of +1. Methods can differ by half an eV or more on such a carrier, even on one structure."]}, "run_times": {"this_property": ["Our DFT code, r²SCAN single point (13 atoms, 60 k-points): 7 s on 4 vCPUs (Intel Xeon 6975P-C).", "Our DFT code, HSE06 single point with band energies (13 atoms, 32 k-points, bands at 7 k-points): 51 s on 16 vCPUs (AMD EPYC).", "Our DFT code, r²SCAN single point with band energies (13 atoms, 135 k-points, bands at 4 k-points): 11 s on 4 vCPUs (AMD EPYC).", "Our DFT code, r²SCAN DFPT Γ-point phonons, permittivity and Born charges with their ground state (13 atoms, 60 k-points, further k-points of its own for the field's response): 38 s on 4 vCPUs (AMD EPYC 9R45).", "pydefect, finite-size charge corrections, 11 runs: 2 to 6 s each on 4 vCPUs, summing to 35 s.", "Its runs, timed or not, include those on the perfect crystal, and the semilocal search for the defect's structures."]}}